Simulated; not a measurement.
{"formula": "Mn3Rh4Cu", "space_group": "Pmmm", "property": "plasma frequency and Fermi velocity", "method": {"name": "r²SCAN", "program": "The DFT code and BoltzTraP2 26.3.1", "known_error": "In our tests on 28 metals, its plasma frequencies missed the measured ones by 13% in the median and were mostly too high, most of all in the magnets Fe and FeSn, at 1.7 and 2.6 times the measured."}, "notes": ["The sums over the Fermi surface are at 300 K, without spin–orbit coupling. The plasma frequency is Drude's, unscreened. All electrons are taken to have one mean free path λ, which isn't calculated. Correlations that make electrons heavier are left out.", "These are the figures of the magnetic order that is given, and can change much with that order.", "The remaining notes are on the crystal's structure and ground state.", "r²SCAN can give a metal moments that are too large, or that the real one lacks, and can choose the wrong order.", "r²SCAN's large moments on Mn made several metals' volumes over 5% too large in our tests."], "caution": "Some of these results are doubtful; see the notes after them.", "structure": {"cell": {"a": 3.054, "b": 4.206, "c": 8.446}, "sites": [["Mn", "1a", 0, 0, 0], ["Mn", "2r", 0, 0.5, 0.2531], ["Rh", "1f", 0.5, 0.5, 0], ["Rh", "1h", 0.5, 0.5, 0.5], ["Rh", "2s", 0.5, 0, 0.2523], ["Cu", "1c", 0, 0, 0.5]], "relaxed_in": "r²SCAN", "starting_structure": "a calculated one from the Alexandria database"}, "values": {"plasma_frequency_eV": 3.94, "rms_fermi_velocity_1e5_m_per_s": 2.78, "resistivity_times_mean_free_path_1e-16_ohm_m2": 10.6, "lowest_plasma_frequency_eV": 1.43, "highest_plasma_frequency_eV": 4.84, "resistivity_times_mean_free_path_along_best_axis_1e-16_ohm_m2": 7.08, "resistivity_times_mean_free_path_along_worst_axis_1e-16_ohm_m2": 62.0}, "ground_state": {"method": "r²SCAN", "program": "dft", "energy_above_hull_meV_per_atom": 29, "magnetic_order": "antiferromagnetic"}, "notes_on_the_results": {"notes": ["The plasma frequency is 4.84 eV along a, 4.58 along b and 1.43 along c, with a root mean square of 3.94. On their own k-mesh, these sums have 1.04 states per eV and atom at the Fermi level.", "The resistivity times λ is 7.08 × 10⁻¹⁶ Ω m² along a, 7.90 along b and 62.0 along c, with a harmonic mean of 10.6.", "A check of the slopes at some points suggests that the interpolation makes the plasma frequency about 3% too low."]}, "run_times": {"this_property": ["r²SCAN single point with band energies, 114 runs (16 atoms, 384 k-points, spin-polarised): from 33 s (bands at 228 k-points) to 3.9 min (bands at 298 k-points) on 16 vCPUs, summing to 2.8 h.", "BoltzTraP2, band interpolation and Boltzmann transport, 5 runs (16 atoms, 32 bands): from 6 s (80 irreducible k-points) to 82 s (3,080 irreducible k-points) on 4 vCPUs (Intel Xeon), summing to 2.0 min.", "BoltzTraP2, band interpolation and Boltzmann transport, 2 runs (16 atoms, 32 bands): 5.0 min (8,100 irreducible k-points) and 21 min (16,692 irreducible k-points) on 32 vCPUs.", "Together these used 59 vCPU-hours."]}}